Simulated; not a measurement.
{"formula": "Mn15Si26", "space_group": "Fddd", "property": "the band gap as a Kohn–Sham gap plus an explicit derivative discontinuity", "method": {"name": "the GLLB-SC potential, starting from the crystal as relaxed in r²SCAN", "program": "GPAW 26.7.0", "in_general": "Kuisma and colleagues' potential (2010) models exact exchange, and jumps when an electron is added. It runs self-consistently on the ground state's structure, in any antiferromagnetic order, without spin–orbit coupling. Against measured gaps (Tran and Blaha's list, 2017), at measured cells, ours err by 0.35 eV without bias for 29 common s–p semiconductors. They average 0.8 eV too high for 19 wide-gap insulators, and 0.9 too low for four copper(I) compounds. GPAW gives the levels and the discontinuity, and our own scripts find the band edges. Any check in JDFTx uses pseudopotentials from an atomic solver of our own, since it can't read GPAW's files."}, "values": {"band_gap_in_GLLB-SC_in_eV": null, "excess_of_the_least_direct_gap_over_the_band_gap_in_GLLB-SC_in_eV": null}, "structure": {"origin_choice": 2, "cell": {"a": 7.686, "b": 7.747, "c": 64.468}, "sites": [["Mn", "8a", 0.125, 0.125, 0.125], ["Mn", "16g", 0.125, 0.125, 0.058], ["Mn", "16g", 0.125, 0.125, 0.2578], ["Mn", "16g", 0.125, 0.125, 0.3252], ["Mn", "16g", 0.125, 0.125, 0.3899], ["Mn", "16g", 0.125, 0.125, 0.4595], ["Mn", "16g", 0.125, 0.125, 0.5236], ["Mn", "16g", 0.125, 0.125, 0.5927], ["Si", "16f", 0.125, 0.4634, 0.125], ["Si", "32h", 0.042, 0.3704, 0.0089], ["Si", "32h", 0.0473, 0.3605, 0.2771], ["Si", "32h", 0.0581, 0.3469, 0.546], ["Si", "32h", 0.0768, 0.3273, 0.8166], ["Si", "32h", 0.0973, 0.3048, 0.0876], ["Si", "32h", 0.114, 0.2926, 0.3564]], "relaxed_in": "r²SCAN", "starting_structure": "a measured one from the Crystallography Open Database"}, "notes_on_the_results": {"notes": ["Band gap in GLLB-SC, by GPAW, on the structure and in the magnetic order that r²SCAN gave: not settled, since it needed more memory than a run is given here."]}, "run_times": {"this_calculation": ["GPAW, GLLB-SC ground state and band-edge search, out of memory (82 atoms, 35 k-points, spin-polarised): 90 s on 16 vCPUs (AMD EPYC)."]}}